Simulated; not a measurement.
{"formula": "PbEuF7", "space_group": "P2_1", "property": "Mössbauer parameters", "of": {"nucleus": "151Eu"}, "method": {"name": "r²SCAN", "program": "dft", "known_error": "In our tests its isomer shifts missed 26 measured ones by 1.3 mm/s on average, of a range of 14."}, "notes": ["The parameters are for atoms at rest. Velocities are for the γ ray of 21.54 keV. The coupling is eQVzz, for the ground level's tabulated quadrupole moment Q of +903 mb (Stone, IAEA, INDC(NDS)-0833, 2021).", "The isomer shift is against EuF₃, from the density at the nucleus by a straight line that is fitted to the measured shifts of 26 sites. It spreads the shifts of Eu(II) about half as widely again as they are measured. For Eu(III) it has held only in oxides and a fluoride. Beside Cl and Br, r²SCAN left that ion partly divalent, and its shift 4 mm/s too low. We haven't compared this nucleus's calculated couplings with measured ones.", "Spin–orbit coupling is left out, which can move the gradients at and beside Pb and Eu. In our tests it moved some heavy elements' by next to nothing, and Bi's in Bi₂Se₃ by over half.", "The gradients are those of the magnetic state, whose order, uneven filling of the orbitals or slight distortion can give a site a gradient or an asymmetry that the structure's symmetry forbids.", "The line was fitted to shifts from −13.6 to +0.8 mm/s, so one outside that range may be further off.", "The remaining notes are on the crystal's structure and ground state.", "r²SCAN puts Eu's filled 4f levels too high, which narrows the gap of a compound of divalent Eu or closes it, and its volume can be 5% too small. It also binds trivalent Eu too weakly, by about 0.6 eV for each Eu atom beyond its usual error, in our test against measurement.", "Beside the open 4f shell of trivalent Ce, Eu or Yb, the gap in r²SCAN usually opens at the 4f levels, and was 4 to 8 times too narrow in our tests on five oxides.", "With spin–orbit coupling a gap in r²SCAN is usually too narrow, so it needn't be nearer the real one than the gap without.", "r²SCAN can choose the wrong magnetic order, or give one to a crystal that really has none."], "caution": "The crystal's structure or ground state is in some doubt; see the notes after the results.", "values": {"sites": {"Eu": {"isomer_shift_mm_per_s": 1.9, "quadrupole_coupling_mm_per_s": null}}}, "structure": {"cell": {"a": 6.15, "b": 5.801, "c": 8.375, "beta": 102.25}, "sites": [["Pb", "2a", 0.1892, 0, 0.2717], ["Eu", "2a", 0.344, 0.9918, 0.8113], ["F", "2a", 0.0297, 0.2239, 0.7353], ["F", "2a", 0.0888, 0.7032, 0.7337], ["F", "2a", 0.1241, 0.9857, 0.0197], ["F", "2a", 0.2426, 0.9883, 0.5226], ["F", "2a", 0.3705, 0.3058, 0.2876], ["F", "2a", 0.4693, 0.7954, 0.2893], ["F", "2a", 0.4797, 0.6965, 0.9768]], "relaxed_in": "r²SCAN", "starting_structure": "a guess, made by putting other elements into another crystal's structure, and relaxing or resizing it with learned potentials"}, "ground_state": {"method": "r²SCAN", "program": "dft", "energy_above_hull_meV_per_atom": 6, "magnetic_order": "ferromagnetic", "kind_of_order_is_decided_in_this_method": false}, "notes_on_the_results": {"notes": ["At Eu the calculation gives a quadrupole coupling eQVzz of +7.94 mm/s, from Vzz = +6.31 towards a neighbouring F and η = 0.40, with Vzz in 10²¹ V/m².", "No quadrupole coupling is given as a value, since the f shell isn't half full, and this calculation can't be relied on for which of its orbitals are filled.", "No hyperfine field is given, since in our tests at Eu and Gd its contact part was 3 to 8 times the whole measured field.", "The remaining notes are on the crystal's structure and ground state.", "The crystal lies 6 meV per atom above another structure of this formula, one built by analogy with a form of EuSnF₇, in space group P2_1/c.", "Its Eu has a moment of about 6 μB, which marks it as trivalent, or nearly so. The real trivalent ion has no moment in its ground state, since its orbital moment, which is left out here, cancels its spin. r²SCAN also puts its one empty majority-spin 4f level at or just above the Fermi level, which closes any real gap or makes it far too narrow.", "The magnetic order is undecided, since the lowest states are too close to rank with confidence."]}, "run_times": {"this_property": ["r²SCAN single point with electric field gradients (18 atoms, 144 k-points, spin-polarised): 6.2 min on 16 vCPUs (Intel Xeon)."]}}